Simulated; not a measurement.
{"formula": "CeFe4P12", "space_group": "Im-3", "property": "relaxed structure and ground state", "method": {"name": "PBE+D3", "program": "dft", "in_general": "The crystal is relaxed with density functional theory in a plane-wave PAW code, using PBE+D3, with spin. That is PBE, a GGA functional, with the D3(BJ) correction for dispersion forces. DFT starts from a learned potential's guess (PET-MAD or PET-OMat) where that lies near the starting structure, and from the starting structure too where the guess goes far. A few collinear magnetic orders are tried wherever a moment survives, and the relaxation keeps the starting symmetry unless such an order lowers it. All this is at 0 K, for perfectly ordered crystals, without zero-point energy, spin–orbit coupling or a Hubbard U."}, "notes": ["Ce's 4f electrons are in the valence. Functionals often place such levels poorly, and we haven't tested PBE+D3 on them."], "structure": {"cell": {"a": 7.698}, "sites": [["Ce", "2a", 0, 0, 0], ["Fe", "8c", 0.25, 0.25, 0.25], ["P", "24g", 0, 0.1518, 0.3511]], "relaxed_in": "PBE+D3", "starting_structure": "a calculated one from the Materials Project", "before_relaxation": {"space_group": "Im-3", "cell": {"a": 7.751}, "sites": [["Ce", "2a", 0, 0, 0], ["Fe", "8c", 0.25, 0.25, 0.25], ["P", "24g", 0, 0.1509, 0.3515]]}}, "values": {"volume_Å3_per_atom": 13.42, "density_g_per_cm3": 5.35, "formation_energy_eV_per_atom": -0.797, "band_gap_eV": 0.46, "least_direct_gap_eV": 0.54, "magnetic_order": "none"}, "notes_on_the_results": {"notes": ["Relaxed CeFe₄P₁₂: space group Im-3, 17 atoms in the primitive cell, 13.42 Å³ per atom, 5.35 g/cm³", "Neighbours: Ce has 12 P at 2.94 Å and 8 Fe at 3.33 Å [distorted CeP₁₂ icosahedron]. Fe has 6 P at 2.21 Å and 2 Ce at 3.33 Å [FeP₆ octahedron, angles 83 to 97°]. P has 2 Fe at 2.21 Å, 2 P at 2.29 and 2.34 Å and 1 Ce at 2.94 Å. The shortest Fe–Fe distance is 3.85 Å.", "Formation energy: −0.797 eV per atom, from fcc Ce (space group Fm-3m), ferromagnetic bcc Fe (space group Im-3m) and black P (space group Cmce; measured enthalpies usually start from red P or else from white P, which lies higher).", "Magnetism: no moments. No lower state came from starting with parallel or opposed spins.", "Band gap (PBE+D3): 0.46 eV, indirect, from Γ to N. The least direct gap is 0.54 eV, at Γ."]}, "run_times": {"this_calculation": ["PBE+D3 single point, 6 runs: from 4 s (17 atoms, 4×4×4 k-mesh, light settings) to 78 s (34 atoms, 54 k-points, spin-polarised, light settings) on 4 vCPUs (Intel Xeon), summing to 4.6 min.", "PBE+D3 single point, 2 runs (spin-polarised, light settings): 12 s (34 atoms, 54 k-points) and 46 s (17 atoms, 5×5×5 k-mesh) on 16 vCPUs.", "PBE+D3 relaxation (17 atoms, 5×5×5 k-mesh, 4 steps): 33 s on 4 vCPUs (Intel Xeon).", "PBE+D3 single point with band energies, 2 runs (17 atoms, 5×5×5 k-mesh): 10 s (bands at 9 k-points) and 18 s (bands at 35 k-points) on 4 vCPUs (Intel Xeon).", "s-dftd3, D3 dispersion energies at several volumes (17 atoms): 1 s on 4 vCPUs (Intel Xeon).", "Together these used 38 vCPU-minutes."]}}